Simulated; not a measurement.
{"formula": "Zr5PdBi3", "space_group": "P6_3/mcm", "property": "electric field gradients and quadrupole couplings", "method": {"name": "r²SCAN", "program": "our DFT code", "known_error": "In our tests on 74 crystals, 83 quadrupole couplings of various elements lay typically 10% from the measured ones, and within 25% four times in five, though small ones can be far off."}, "notes": ["The gradients are for atoms at rest. Vzz is the tensor's principal value of largest size. A coupling is the size of eQVzz/h, for the isotope's tabulated quadrupole moment Q (Stone, IAEA, INDC(NDS)-0833, 2021, and for Bi arXiv:2503.19488). A site's number counts its element's sites in the structure's order. The gradients are calculated with harder PAW data than usual, which can change the gradients at elements other than Bi by about a tenth.", "Spin–orbit coupling is left out, which can move the gradients at and beside Bi. In our tests it moved some heavy elements' by next to nothing, and Bi's in Bi₂Se₃ by over half.", "The gradient at Pd is what is left of large parts that cancel. In our repeats of gradients over 0.3 × 10²¹ V/m² that passed our other checks, our DFT code's and VASP's sizes differed by over a quarter at 3 of 36 sites of Pd and 12 of 55 of Pt."], "caution": "Some of these results are doubtful; see the notes after them.", "values": {"sites": {"Zr1": {"Vzz_1e21_V_per_m2": -2.01, "asymmetry": 0.0, "isotope": "91Zr", "quadrupole_coupling_size_MHz": 8.54, "highest_NQR_line_MHz": 2.56}, "Zr2": {"Vzz_1e21_V_per_m2": -3.0, "asymmetry": 0.12, "isotope": "91Zr", "quadrupole_coupling_size_MHz": 12.8, "highest_NQR_line_MHz": 3.82}, "Pd": {"Vzz_1e21_V_per_m2": 2.02, "asymmetry": 0.0, "isotope": "105Pd", "quadrupole_coupling_size_MHz": 32.3, "highest_NQR_line_MHz": 9.69}, "Bi": {"Vzz_1e21_V_per_m2": 8.55, "asymmetry": 0.17, "Vzz_axis": "along c", "isotope": "209Bi", "quadrupole_coupling_size_MHz": 87.2, "highest_NQR_line_MHz": 14.5}}}, "structure": {"cell": {"a": 8.853, "c": 5.917}, "sites": [["Zr", "4d", "1/3", "2/3", 0], ["Zr", "6g", 0.2664, 0, 0.25], ["Pd", "2b", 0, 0, 0], ["Bi", "6g", 0.6159, 0, 0.25]], "relaxed_in": "r²SCAN", "starting_structure": "a guess, made by putting other elements into another crystal's structure, and relaxing or resizing it with learned potentials"}, "ground_state": {"method": "r²SCAN", "program": "our DFT code", "energy_above_hull_meV_per_atom": 0, "magnetic_order": "none"}, "notes_on_the_results": {"notes": ["By Löwdin's projections, Bi's p orbital along the axis of Vzz holds 1.20 electrons, and the two across it 1.23 each on average. These counts move charge from anions to cations, so they compare only between sites with like neighbours, and to about 0.03 electron. In our tests an imbalance of under 0.2 electron followed the gradient poorly.", "At Zr1, Zr2 and Pd, a coarser mesh of k-points may change the gradient by up to a quarter, or by 0.04 × 10²¹ V/m² where it is small."]}, "run_times": {"this_property": ["Our DFT code, r²SCAN single point with electric field gradients, 2 runs (18 atoms, 800 eV cutoff): 66 s (324 k-points) and 1.8 min (704 k-points) on 16 vCPUs (Intel Xeon).", "Our DFT code, r²SCAN single point (18 atoms, 324 k-points): 22 s on 16 vCPUs (Intel Xeon).", "Together these used 52 vCPU-minutes."]}}